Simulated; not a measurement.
{"formula": "Rb2PtTe2", "space_group": "Immm", "property": "infrared spectrum", "method": {"name": "r²SCAN+rVV10, from the harmonic vibrations at Γ and the Born charges, with the response to a field in r²SCAN", "program": "dft", "known_error": "In our tests of r²SCAN on 200 measured infrared and Raman lines of 41 crystals, half of the frequencies were within 1.6% and nine in ten within 7%, soft ones worst, but no intensity was compared with a measurement."}, "notes": ["By symmetry, the optical modes are 2Ag + B1g + B2g + 2B3g, seen in Raman spectra alone; and 2B1u + 2B2u + 2B3u, seen in infrared spectra alone.", "Only a few kinds of bond are examined in naming a mode's motion, so it may also stretch others.", "The lines are at their harmonic, transverse frequencies. Stability away from Γ wasn't calculated. Intensities are areas, averaged over directions and for a mole of the formula as it's written. A relative one has the largest as 100, and is null where symmetry forbids the line. Brackets give the direction of the field that is absorbed. Only the main shares of the kinetic energy are given.", "The values leave out spin–orbit coupling.", "The remaining notes are on the crystal's structure and ground state.", "Without spin–orbit coupling, a narrow gap in r²SCAN+rVV10 of a compound of Sb, Te, Hg or Tl can be too wide as well as too narrow."], "structure": {"cell": {"a": 3.998, "b": 8.076, "c": 10.631}, "sites": [["Rb", "4i", 0, 0, 0.2976], ["Pt", "2b", 0, 0.5, 0.5], ["Te", "4g", 0, 0.216, 0]], "relaxed_in": "r²SCAN+rVV10", "starting_structure": "a calculated one from the Materials Project"}, "values": {"infrared_active_lines": 6, "strongest_line_cm-1": 181, "its_intensity_km_per_mol": 52.7, "total_intensity_km_per_mol": 198, "highest_polar_longitudinal_frequency_cm-1": 185, "lines": [{"frequency_cm-1": 42, "symmetry": "B3g", "relative_intensity": null, "raman_active": true, "kinetic_energy": "Te 59%, Rb 41%"}, {"frequency_cm-1": 50, "symmetry": "B2g", "relative_intensity": null, "raman_active": true, "kinetic_energy": "Rb 100%"}, {"frequency_cm-1": 56, "symmetry": "B3u (∥ a)", "relative_intensity": 58, "raman_active": false, "kinetic_energy": "Rb 72%"}, {"frequency_cm-1": 69, "symmetry": "B2u (∥ b)", "relative_intensity": 79, "raman_active": false, "kinetic_energy": "Rb 72%, Pt 18%"}, {"frequency_cm-1": 78, "symmetry": "B1u (∥ c)", "relative_intensity": 57, "raman_active": false, "kinetic_energy": "Pt 60%, Rb 37%"}, {"frequency_cm-1": 85, "symmetry": "Ag", "relative_intensity": null, "raman_active": true, "kinetic_energy": "Rb 94%"}, {"frequency_cm-1": 95, "symmetry": "B3g", "relative_intensity": null, "raman_active": true, "kinetic_energy": "Rb 59%, Te 41%"}, {"frequency_cm-1": 116, "symmetry": "B1u (∥ c)", "relative_intensity": 59, "raman_active": false, "kinetic_energy": "Te 56%, Rb 35%"}, {"frequency_cm-1": 133, "symmetry": "B1g", "relative_intensity": null, "raman_active": true, "kinetic_energy": "Te 100%", "motion": "stretches Pt–Te"}, {"frequency_cm-1": 163, "symmetry": "Ag", "relative_intensity": null, "raman_active": true, "kinetic_energy": "Te 94%"}, {"frequency_cm-1": 174, "symmetry": "B2u (∥ b)", "relative_intensity": 23, "raman_active": false, "kinetic_energy": "Pt 51%, Te 48%", "motion": "stretches Pt–Te"}, {"frequency_cm-1": 181, "symmetry": "B3u (∥ a)", "relative_intensity": 100, "raman_active": false, "kinetic_energy": "Pt 55%, Te 45%", "motion": "stretches Pt–Te"}]}, "ground_state": {"method": "r²SCAN+rVV10", "program": "dft", "energy_above_hull_meV_per_atom": 0, "magnetic_order": "none"}, "notes_on_the_results": {"notes": ["The Born charges, as means over directions and each element's atoms, are 1.21 for Rb, 0.08 for Pt and −1.25 for Te. A line's dipole needn't follow from the mean Born charges, since their principal values run from −1.15 to 1.49 for Pt and from −1.77 to −0.82 for Te."]}, "run_times": {"this_property": ["r²SCAN+rVV10 finite-difference Γ-point phonons with their ground state (5 atoms, 96 k-points): 2.8 min on 4 vCPUs (AMD EPYC 7R43).", "r²SCAN DFPT permittivity and Born charges with their ground state (5 atoms, 96 k-points, further k-points of its own for the field's response): 53 s on 4 vCPUs (Intel Xeon 6975P-C).", "Together these used 15 vCPU-minutes."]}}